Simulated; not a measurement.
{"formula": "CrCo2Zn2", "space_group": "I4/mmm", "property": "Bader charges", "method": {"name": "r²SCAN, with Bader's analysis of the density", "program": "our DFT code", "known_error": "In our tests on over 100 crystals, our DFT code's and VASP's mean charges of an element differed by 0.01 e in the median, and by about 0.3 e at most, in perchlorates, where our DFT code's match a calculation with all the electrons."}, "notes": ["A Bader charge is not an oxidation state: in a salt it's usually smaller, and in an alloy it also counts how the atoms share the space.", "Our own script averages the atoms' charges, and gives any maximum of the density on a bond between two like atoms of a non-metal or metalloid to those atoms.", "Electrons between the atoms, as in an electride, count as an atom's unless the density has a maximum there.", "The remaining notes are on the crystal's structure and ground state.", "r²SCAN puts the magnetic metals Cr, Fe and Co too low in energy beside many of their compounds, so one that has been made can seem unstable, most of all where that element is among its competing phases.", "r²SCAN can give a metal moments that are too large, or that the real one lacks, and can choose the wrong order."], "structure": {"cell": {"a": 2.872, "c": 14.521}, "sites": [["Cr", "2a", 0, 0, 0], ["Co", "4e", 0, 0, 0.4075], ["Zn", "4e", 0, 0, 0.1916]], "relaxed_in": "r²SCAN", "starting_structure": "a calculated one from the Alexandria database"}, "values": {"mean_charges_e": {"Cr": 0.68, "Co": -0.39, "Zn": 0.05}, "mean_basin_volumes_Å3": {"Cr": 10.0, "Co": 12.3, "Zn": 12.6}}, "ground_state": {"method": "r²SCAN", "program": "our DFT code", "energy_above_hull_meV_per_atom": 133, "magnetic_order": "antiferromagnetic"}, "run_times": {"this_property": ["Our DFT code, r²SCAN single point with Bader charges (10 atoms, 864 k-points, spin-polarised): 28 s on 16 vCPUs (AMD EPYC)."]}}